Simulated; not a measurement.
{"formula": "Pd2Cu3Ga8", "space_group": "Cmmm", "property": "Bader charges", "method": {"name": "r²SCAN, with Bader's analysis of the density", "program": "our DFT code", "known_error": "In our tests on over 100 crystals, our DFT code's and VASP's mean charges of an element differed by 0.01 e in the median, and by about 0.3 e at most, in perchlorates, where our DFT code's match a calculation with all the electrons."}, "notes": ["Sites are numbered by element in the order of the structure's list, and are given only where an element's atoms differ by 0.05 e or more.", "A Bader charge is not an oxidation state: in a salt it's usually smaller, and in an alloy it also counts how the atoms share the space.", "Our own script averages the atoms' charges, and gives any maximum of the density on a bond between two like atoms of a non-metal or metalloid to those atoms.", "Electrons between the atoms, as in an electride, count as an atom's unless the density has a maximum there."], "structure": {"cell": {"a": 8.138, "b": 12.735, "c": 3.948}, "sites": [["Pd", "4i", 0, 0.2668, 0], ["Cu", "2a", 0, 0, 0], ["Cu", "4h", 0.2285, 0, 0.5], ["Ga", "4j", 0, 0.1388, 0.5], ["Ga", "4j", 0, 0.3961, 0.5], ["Ga", "8p", 0.2428, 0.1286, 0]], "relaxed_in": "r²SCAN", "starting_structure": "a calculated one from the Alexandria database"}, "values": {"mean_charges_e": {"Pd": -0.85, "Cu": -0.27, "Ga": 0.32}, "charges_of_unlike_sites_e": {"Cu1": -0.06, "Cu2": -0.38, "Ga1": 0.27, "Ga2": 0.34, "Ga3": 0.32}, "mean_basin_volumes_Å3": {"Pd": 19.8, "Cu": 13.6, "Ga": 15.5}}, "ground_state": {"method": "r²SCAN", "program": "our DFT code", "energy_above_hull_meV_per_atom": 45, "magnetic_order": "none"}, "notes_on_the_results": {"notes": ["The remaining notes are on the crystal's structure and ground state.", "The crystal's relaxation began in space group P2/m with 13 atoms in the primitive cell, and ended within 0.03 Å of the higher symmetry of space group Cmmm."]}, "run_times": {"this_property": ["Our DFT code, r²SCAN single point with Bader charges (13 atoms, 432 k-points): 42 s on 16 vCPUs (Intel Xeon)."]}}